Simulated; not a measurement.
{"formula": "MgZrRhIn", "space_group": "F-43m", "property": "refractive index and optical absorption", "method": {"name": "r²SCAN by independent particles, moved to HSE06's gap, without excitons, local fields, phonons or spin–orbit coupling", "program": "dft", "known_error": "In our tests on 54 crystals with direct gaps over 1.2 eV, it missed the refractive index measured below the gap by 3% on average, while Abbe numbers were about a quarter too high, and absorption near the edge was often only half the measured."}, "notes": ["The onsets share the error of HSE06's gap. In our tests on 13 compounds of Ru, Rh or Os without moments, to which it gave under 2.3 eV, HSE06's gap was always wider than the measured one, by 0.35 eV on average.", "The remaining notes are on the crystal's structure and ground state.", "In an intermetallic compound, boride, carbide or silicide of a transition metal, the gap in r²SCAN can be too wide as well as too narrow."], "caution": "Some of these results are doubtful; see the notes after them.", "values": {"refractive_index_at_long_wavelengths": 4.51, "electronic_permittivity": 20.3, "refractive_index_at_589_nm": 5.84, "abbe_number": null, "onset_of_direct_absorption_at_1_per_μm_eV": 1.57, "onset_above_band_gap_eV": 0.85, "onset_of_direct_absorption_at_10_per_μm_eV": 1.63, "direct_absorption_at_589_nm_per_μm": 61, "efficiency_of_an_ideal_solar_cell_0.5_μm_thick_by_direct_absorption_percent": 10.3}, "structure": {"cell": {"a": 6.599}, "sites": [["Mg", "4a", 0, 0, 0], ["Zr", "4c", 0.25, 0.25, 0.25], ["Rh", "4b", 0.5, 0.5, 0.5], ["In", "4d", 0.75, 0.75, 0.75]], "relaxed_in": "r²SCAN", "starting_structure": "a calculated one from the Open Quantum Materials Database"}, "ground_state": {"method": "r²SCAN", "program": "dft", "energy_above_hull_meV_per_atom": 66, "magnetic_order": "none"}, "notes_on_the_results": {"notes": ["Every transition is moved up by 0.22 eV, which makes the least direct gap 1.57 eV, as in HSE06. The band gap in HSE06 is 0.72 eV, and without phonons nothing is absorbed between the two.", "The transition across r²SCAN's least direct gap, at X, is allowed: its Kane energy 2|p|²/m is 1.20 eV, as a mean over polarisations. That is summed over the 2 transitions within about 0.03 eV of the lowest.", "Up to 9 eV, the mean ε₂, smoothed by 0.1 eV, has peaks of 32 at 2.1 eV, 31 at 2.8 eV, 21 at 4.5 eV and 6.1 at 7.1 eV.", "Light of 589 nm lies above the direct gap, so the index there is the real part of a complex one, which we haven't tested and which can change fast with the wavelength. The index doesn't rise from 656 nm to 486, where it is 6.39 and 4.45, so it has no Abbe number.", "Sunlight (AM1.5G) offers 59.4 mA/cm² above the band gap of 0.72 eV, of which a film 500 nm thick on a mirror, with no reflection at its front, absorbs 26.4 by direct transitions. With only the radiative loss of a perfect absorber with that gap, a film's efficiency would be 10.3%. With so indirect a gap a real film also absorbs with a phonon's help, as silicon does, and could be far more efficient."]}, "run_times": {"this_property": ["HSE06 single point with band energies (4 atoms, 6×6×6 k-mesh, bands at 1 k-point): 8 s on 16 vCPUs (AMD EPYC).", "r²SCAN single point with independent-particle optics (4 atoms, 432 k-points, 52 bands, k·p interpolation between the k-points): 15 s on 4 vCPUs (Intel Xeon).", "r²SCAN single point with independent-particle optics (4 atoms, 432 k-points, 1 k-point for the optics, 17 empty bands): 7 s on 4 vCPUs (Intel Xeon).", "Together these used 3.6 vCPU-minutes."]}}